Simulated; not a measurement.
{"formula": "BaZrO3", "space_group": "Pm-3m", "property": "point defect", "of": {"defect": "N on O's site"}, "method": {"name": "HSE06 supercell at one k-point, with the atoms held where r²SCAN left them after a search in PBEsol, and corrected for its size", "program": "VASP 6.6.1, with our DFT code for the band gap and the permittivities, and pydefect 0.10.1 for the correction", "known_error": "Only two deep acceptors' levels were checked, which were 0.06 and 0.13 eV deeper than measured."}, "notes": ["The remaining notes are on the crystal's structure and ground state.", "The gap in r²SCAN is typically 20 to 30% too narrow, by our tests."], "caution": "Some of these results are doubtful; see the notes after them.", "structure": {"cell": {"a": 4.205}, "sites": [["Ba", "1a", 0, 0, 0], ["Zr", "1b", 0.5, 0.5, 0.5], ["O", "3c", 0, 0.5, 0.5]], "relaxed_in": "r²SCAN", "starting_structure": "a measured one from the Crystallography Open Database"}, "values": {"host_band_gap_eV": 4.69, "stable_charges": null, "transition_levels": [{"charges": "+3/+2", "above_valence_band_eV": 1.14, "below_conduction_band_eV": 3.55}, {"charges": "+2/0", "above_valence_band_eV": null, "below_conduction_band_eV": null}, {"charges": "0/-1", "above_valence_band_eV": 1.82, "below_conduction_band_eV": 2.87}]}, "ground_state": {"method": "r²SCAN", "program": "our DFT code", "energy_above_hull_meV_per_atom": 0, "magnetic_order": "none"}, "notes_on_the_results": {"notes": ["Charges from +3 to −1 were calculated, in a supercell of 60 atoms whose images lie 10.3 Å apart. There, at one mean-value k-point, away from Γ, VASP relaxed 16 defect structures with PBEsol, and then, with r²SCAN, the best at each charge that the defect held. A relaxation stops, often at its first step in the second functional, once it is predicted to gain under 4 meV more in the first or 8 meV in the second, and that gain is counted. One that runs out of steps may have up to 50 meV left. The size correction (after Kumagai and Oba) uses a static permittivity of 54.", "VASP then ran HSE06 on five of the defect's structures and on the perfect cell, with the atoms held. Those are the states that were stable in r²SCAN or might become so, and the hybrid hasn't tested any other charge. The valence-band top is the perfect cell's highest level, moved by r²SCAN's step from its k-point to the true top, and the gap of 4.7 eV is HSE06's by our DFT code.", "The study in r²SCAN has these doubts. The closed shell at a charge of +1 came out unstable beside a stable open one, from whose structure it wasn't started. So a lower form or spin of it may have been missed, and its energy and levels aren't settled. The hybrid ran only on its structures, so a level beside a charge of +1 isn't settled here either.", "As the Fermi level rises through the gap, the defect's charge seems to go from +3 to +2, then 0, then −1. (+3/+2) lies 1.14 eV above the valence-band top and 3.55 eV below the conduction-band bottom. (+2/0) isn't settled, and came out 1.56 eV above the valence-band top and 3.13 eV below the conduction-band bottom. It takes more than one electron at once (negative U), and there the charge +1 lies 0.45 eV higher. (0/−1) lies 1.82 eV above the valence-band top and 2.87 eV below the conduction-band bottom.", "Counting from the valence-band top, the study from r²SCAN's energies, in the same gap, has (+3/+2) at 1.24 eV; (+2/0) at 1.43 eV; (0/−1) at 1.88 eV. Not all of that study's levels are settled.", "At a charge of −1, it has 2 Zr at 2.05 Å, where O had 2 Zr at 2.10 Å. At a charge of 0, with one unpaired electron and 74% of the atoms' spin on one N, it has 2 Zr at 2.17 Å and 4 Ba at 2.94 to 3.05 Å, where O had 2 Zr at 2.10 Å and 4 Ba at 2.97 Å. At a charge of +2, with one unpaired electron and 62% of the atoms' spin on one N, it has 1 O at 1.38 Å and 1 Zr at 2.23 Å, where O had 2 Zr at 2.10 Å, and one O atom has moved 1.5 Å towards the defect's site. At a charge of +3, with two unpaired electrons and 86% of the atoms' spin on one N and one O, it has 1 O at 1.28 Å, where O had 2 Zr at 2.10 Å, and lies 0.5 Å off the site, and one O atom has moved 1.4 Å towards the defect's site.", "At a charge of +3, HSE06 leaves a force of 1.3 eV/Å, net of any in the perfect cell, on an atom, so that state might gain up to some tenths of an eV by relaxing.", "No charge more positive than +3 was calculated, though it may reach one, so a level may be missing. Each charge's spin was chosen in PBEsol, at a k-point that splits degenerate levels, so a higher one may be the true one. Only the nearest neighbours are listed, so longer bonds may be left out.", "HSE06 often makes so wide a gap too narrow, by a few tenths of an eV or, in the widest, by over 2 eV, so levels may lie further from one edge or both than is given, and one just inside the true gap may be missed."]}, "run_times": {"this_property": ["Our DFT code, r²SCAN single point (5 atoms, 128 k-points): 2 s on 4 vCPUs (AMD EPYC).", "Our DFT code, HSE06 single point with band energies (5 atoms, 5×5×5 k-mesh, bands at 1 k-point): 8 s on 16 vCPUs (AMD EPYC).", "Our DFT code, r²SCAN single point with band energies (5 atoms, 256 k-points, bands at 4 k-points): 4 s on 4 vCPUs (AMD EPYC).", "Our DFT code, r²SCAN DFPT Γ-point phonons, permittivity and Born charges with their ground state (5 atoms, 128 k-points, 128-point k-mesh for the density and further k-points of its own for the field's response): 17 s on 4 vCPUs (AMD EPYC).", "pydefect, finite-size charge corrections, 21 runs: 2 to 3 s each on 4 vCPUs, summing to 51 s.", "Its runs, timed or not, include those on the perfect crystal, and the semilocal search for the defect's structures."]}}